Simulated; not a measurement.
{"subject": "A step of wet etching: the Si–H bond of Si(OH)₃–H, attacked in water by HF, with 3 further water molecules", "context": "The molecule can be a dissolved product of etching. The etchant is met in dilute HF. Clusters and etchants are crossed systematically, so this needn't be a workable etch, and one step's rate isn't a film's etch rate.", "cluster_smiles": "O[Si:1](O)(O)[H:2]", "etchant_smiles": "[FH:3]", "numbered_atoms": "1 is the centre, 2 leaves it, and 3 or an atom like it attacks. Protons on N, O, S and halogens are free to move, so the names are of the starting forms.", "total_charge": 0, "method": {"search": "A learned potential (OrbMol-v2), with a correction for the solvent that we fitted to DFT, searched at random for the complexes, intermediates and saddles, with protons passing directly or by way of the other molecules. It kept only paths on which the named etchant breaks the named bond, though a water may bind the centre too, and which leave the cluster's other bonds whole. So an attack by another of the molecules, on another bond or on a capping group may be faster. Most of that search ran on a quicker network that we taught to copy the potential, which then refined the lowest. All structures are closed shells, so no path by way of radicals, or of the solid's own electrons and holes, was searched.", "structures_and_vibrations": "B3LYP-D4 in PySCF, in a C-PCM continuum of water with SMD's radii (but at least 2 Å for metals), then converged the lowest candidates, followed each saddle downhill to both its ends by relaxations in short steps, and gave the vibrations, by differences of its forces. Its basis is def2-SVP on H to F, and def2-TZVP on heavier atoms without the main groups' f functions, with diffuse functions on N, chalcogens and halogens. Every structure, vibration and energy here is from DFT or beyond. ", "energies": "Final energies are single points by PySCF, in the def2-TZVPD basis with density fitting, in SMD's continuum of water at 25 °C, with SMD18's radii for Br and I and at least 2 Å for each metal. Elements past Kr have def2's scalar-relativistic core potentials, and there is no other relativity, no spin–orbit coupling and no counterpoise correction. The second continuum is C-PCM, with 1.2 times the van der Waals radii (1.32 Å for H, and at least 2.4 Å for metals) and no surface tensions. The values in a vacuum are on the same structures. There most ions with two or more negative charges don't bind their last electrons, which only the basis holds in. CCSD(T) is a composite estimate of its basis limit in a vacuum, with ωB97M-V's solvation energy added: Hartree–Fock in quadruple zeta, MP2's correlation extrapolated from triple and quadruple zeta (both by PySCF), and Psi4's DLPNO-CCSD(T) less its local MP2 in triple zeta, with its normal cut-offs, but for a tight one on pairs and looser ones on triples. The bases are jun-cc-pV(n+d)Z for H, B to F and Al to Cl, cc-pwCVnZ for the d block, and aug-cc-pwCVnZ less its highest diffuse shell for the heavier p block, with core potentials from Cu on. The d block's outer cores and the heavier p block's d shells are correlated, and other cores are frozen. On 14 small reactions of ours, the local approximation was 0.014 eV (0.6% of their mean size) from canonical CCSD(T) on average, and at most 0.04 eV (3%), and bound every complex a little too weakly.", "charges_and_bond_orders": "Charges, Wiberg's bond orders (both in intrinsic atomic orbitals) and frontier levels are ωB97M-V's in SMD. Atoms are numbered by their lines in that point's own structure, and angles are in degrees.", "free_energies": "A free energy adds to each method's energy the zero-point and thermal terms of a rigid rotor and harmonic oscillator, with Grimme's free-rotor entropy for soft modes, at 1 mol/L. Each state is the lowest arrangement that was found for it, with no symmetry number or entropy of conformers, so values are for one bond. Changes of conformer and of hydrogen bonds, the moves of protons away from an intermediate's centre or within the reactants' and products' complexes, and a metal's uptake of water are all taken to be fast.", "barriers_and_rates": "The barrier is the largest rise in free energy along the path, from the separate reactants, their complex, or any intermediate that is reached before that rise's top. B3LYP-D4, with estimated thermal terms, judges which minima off the path are so reached. But where such a minimum seemed deep enough to raise the barrier, and its way in lay within about 30 kJ/mol of that top, ωB97M-V at 25 °C settles it for all methods. Every method's barrier is along the path that is lowest by ωB97M-V, which needn't be its own lowest. Rates are Eyring's, with no tunnelling or recrossing. The continuum is that of pure water at 25 °C at every temperature, which is a rough stand-in for a hot or concentrated bath, and its own entropy is counted in the energy. Bringing molecules together costs a gas's entropy here, so a barrier from the separate reactants probably grows too fast with temperature, by roughly 15 kJ/mol in 100 K, and these rates give no reliable activation energy."}, "known_errors": "These calculations missed their check against measurements, in every method. On 31 measured rates of molecules in water, ωB97M-V's barriers are 13 kJ/mol (17%) off on average, which is over a hundredfold in rate. It orders 49 of 53 clearly different pairs of molecules' rates rightly, but its differences are about as far off as the measured ones are large. Against 19 etch rates of Si, Ge and their compounds, each taken as one site's barrier, it's 27 kJ/mol (30%) off, and orders only 16 of 21 clear pairs rightly, so it doesn't predict selectivities. Its 22 activation energies are 30 kJ/mol (51%) too low on average. No molecule tested an oxidation, fluoride's attack on Si, or any bond of Si or Ge but Si–O, and nothing tested HfO₂, ZrO₂, a low-k film or any III–V compound but AlN. For Si–Si and Si–H bonds, ωB97M-V's barriers are 4 kJ/mol (5%) off on average against five etch rates of silicon, in baths with no oxidant. In our own tests, three new searches in place of the one, with an earlier and less thorough way of following them up, moved 102 barriers by 4 kJ/mol (6%) on average, 13 of them by over 10, and by at most 26. Converging and vibrating the structures again in a triple-zeta basis on every atom moved 21 smaller cases' barriers by 1.2 kJ/mol (1.4%) on average, and by at most 4. The forces leave out the grid's response. Adding it, on a finer grid, moved 34 structures' free energies by 0.3 kJ/mol on average (0.4% of a typical barrier), and by at most 3.", "separate_reactants": {"about": "The zero of every level is the cluster alone at 1 mol/L, and the etchant together with its waters at 1 mol/L, each in the continuum.", "cluster": {"centre": "Si2", "centre's_charge": 1.71, "centre's_neighbours": [{"atoms": "Si2–H6", "group": "H, which leaves", "length_ang": 1.467, "bond_order": 0.85, "charge": -0.22}, {"atoms": "Si2–O1", "group": "OH", "length_ang": 1.639, "bond_order": 0.76, "charge": -0.92, "hydrogen_bonds_accepted": 0, "angle_from_the_leaving_atom": 106}, {"atoms": "Si2–O3", "group": "OH", "length_ang": 1.643, "bond_order": 0.76, "charge": -0.92, "hydrogen_bonds_accepted": 0, "angle_from_the_leaving_atom": 105}, {"atoms": "Si2–O4", "group": "OH", "length_ang": 1.646, "bond_order": 0.74, "charge": -0.92, "hydrogen_bonds_accepted": 0, "angle_from_the_leaving_atom": 114}], "highest_filled_eV": -11.606, "lowest_empty_eV": 0.813}, "etchant_with_its_waters": {"molecules": "HF + 3 H₂O", "highest_filled_eV": -11.694}}, "mechanism": "associative: the centre takes a new group, and the bond breaks afterwards", "lowest_path_found": [{"point": "the reactants' complex", "molecules": "SiH₄O₃ + HF + 3 H₂O", "free_energy_at_25_C_kJ_per_mol": {"ωB97M-V": 16.8, "PBE0-D3(BJ)": 10.6, "r²SCAN-D4": 9.3, "LC-ωPBE-D3(BJ)": 16.3, "CCSD(T)": 19.8, "ωB97M-V in C-PCM": 16.7}, "energy_without_thermal_terms_by_ωB97M-V_kJ_per_mol": -35.3, "centre": "Si2", "centre's_charge": 1.69, "centre's_neighbours": [{"atoms": "Si2–H5", "group": "H, which leaves", "length_ang": 1.47, "bond_order": 0.85, "charge": -0.22}, {"atoms": "Si2–O1", "group": "OH", "length_ang": 1.633, "bond_order": 0.79, "charge": -0.94, "hydrogen_bonds_accepted": 0, "angle_from_the_leaving_atom": 107}, {"atoms": "Si2–O3", "group": "OH", "length_ang": 1.662, "bond_order": 0.69, "charge": -0.89, "hydrogen_bonds_accepted": 1, "angle_from_the_leaving_atom": 110}, {"atoms": "Si2–O4", "group": "OH", "length_ang": 1.628, "bond_order": 0.79, "charge": -0.94, "hydrogen_bonds_accepted": 0, "angle_from_the_leaving_atom": 108}]}, {"point": "saddle 1", "what": "Between the two ends of its descents, Si2–F6 forms, H13 moves from F6 to O7 and H14 moves from O7 to O8.", "unstable_mode_per_cm": "460i", "that_mode_mostly_changes": ["O8–H14", "O7–H14"], "free_energy_at_25_C_kJ_per_mol": {"ωB97M-V": 50.6, "PBE0-D3(BJ)": 48.9, "r²SCAN-D4": 40.8, "LC-ωPBE-D3(BJ)": 50.7, "CCSD(T)": 60.9, "ωB97M-V in C-PCM": 61.9}, "energy_without_thermal_terms_by_ωB97M-V_kJ_per_mol": -3.7, "centre": "Si2", "centre's_charge": 1.67, "centre's_neighbours": [{"atoms": "Si2–H5", "group": "H, which leaves", "length_ang": 1.477, "bond_order": 0.81, "charge": -0.26}, {"atoms": "Si2–O1", "group": "OH", "length_ang": 1.715, "bond_order": 0.63, "charge": -0.96, "hydrogen_bonds_accepted": 0, "angle_from_the_leaving_atom": 92}, {"atoms": "Si2–O3", "group": "OH", "length_ang": 1.695, "bond_order": 0.66, "charge": -0.89, "hydrogen_bonds_accepted": 1, "angle_from_the_leaving_atom": 120}, {"atoms": "Si2–O4", "group": "OH", "length_ang": 1.676, "bond_order": 0.71, "charge": -0.93, "hydrogen_bonds_accepted": 0, "angle_from_the_leaving_atom": 122}, {"atoms": "Si2–F6", "group": "F", "length_ang": 1.903, "bond_order": 0.35, "charge": -0.64, "hydrogen_bonds_accepted": 1, "angle_from_the_leaving_atom": 84}], "other_changing_bonds": [{"atoms": "F6–H13", "length_ang": 1.512, "bond_order": 0.15}, {"atoms": "O7–H14", "length_ang": 1.186, "bond_order": 0.44}, {"atoms": "O8–H14", "length_ang": 1.232, "bond_order": 0.4}]}, {"point": "intermediate 1", "what": "an adduct", "molecules": "SiH₄O₃F⁻ + H₃O⁺ + 2 H₂O", "free_energy_at_25_C_kJ_per_mol": {"ωB97M-V": 50.5, "PBE0-D3(BJ)": 47.8, "r²SCAN-D4": 40.0, "LC-ωPBE-D3(BJ)": 52.4, "CCSD(T)": 57.0, "ωB97M-V in C-PCM": 54.4}, "energy_without_thermal_terms_by_ωB97M-V_kJ_per_mol": -21.8, "centre": "Si2", "centre's_charge": 1.67, "centre's_neighbours": [{"atoms": "Si2–H5", "group": "H, which leaves", "length_ang": 1.485, "bond_order": 0.82, "charge": -0.25}, {"atoms": "Si2–O1", "group": "OH", "length_ang": 1.715, "bond_order": 0.63, "charge": -0.87, "hydrogen_bonds_accepted": 1, "angle_from_the_leaving_atom": 120}, {"atoms": "Si2–O3", "group": "OH", "length_ang": 1.697, "bond_order": 0.67, "charge": -0.89, "hydrogen_bonds_accepted": 1, "angle_from_the_leaving_atom": 125}, {"atoms": "Si2–O4", "group": "OH", "length_ang": 1.774, "bond_order": 0.55, "charge": -0.91, "hydrogen_bonds_accepted": 1, "angle_from_the_leaving_atom": 92}, {"atoms": "Si2–F6", "group": "F", "length_ang": 1.737, "bond_order": 0.47, "charge": -0.67, "hydrogen_bonds_accepted": 0, "angle_from_the_leaving_atom": 89}]}, {"point": "saddle 2", "what": "Between the two ends of its descents, Si2–H5 breaks and H13 moves from O8 to H5.", "unstable_mode_per_cm": "744i", "that_mode_mostly_changes": ["O8–H13", "H5–H13"], "free_energy_at_25_C_kJ_per_mol": {"ωB97M-V": 72.1, "PBE0-D3(BJ)": 65.7, "r²SCAN-D4": 50.8, "LC-ωPBE-D3(BJ)": 75.8, "CCSD(T)": 77.0, "ωB97M-V in C-PCM": 77.9}, "energy_without_thermal_terms_by_ωB97M-V_kJ_per_mol": 16.9, "centre": "Si2", "centre's_charge": 1.85, "centre's_neighbours": [{"atoms": "Si2–H5", "group": "H, which leaves", "length_ang": 1.72, "bond_order": 0.35, "charge": -0.28}, {"atoms": "Si2–O1", "group": "OH", "length_ang": 1.679, "bond_order": 0.68, "charge": -0.89, "hydrogen_bonds_accepted": 1, "angle_from_the_leaving_atom": 85}, {"atoms": "Si2–O3", "group": "OH", "length_ang": 1.651, "bond_order": 0.74, "charge": -0.93, "hydrogen_bonds_accepted": 0, "angle_from_the_leaving_atom": 91}, {"atoms": "Si2–O4", "group": "OH", "length_ang": 1.666, "bond_order": 0.71, "charge": -0.92, "hydrogen_bonds_accepted": 0, "angle_from_the_leaving_atom": 84}, {"atoms": "Si2–F6", "group": "F", "length_ang": 1.674, "bond_order": 0.53, "charge": -0.64, "hydrogen_bonds_accepted": 0, "angle_from_the_leaving_atom": 175}], "other_changing_bonds": [{"atoms": "H5–H13", "length_ang": 0.975, "bond_order": 0.42}, {"atoms": "O8–H13", "length_ang": 1.262, "bond_order": 0.39}]}, {"point": "the products' complex", "molecules": "SiH₃O₃F + H₂ + 3 H₂O", "free_energy_at_25_C_kJ_per_mol": {"ωB97M-V": -91.7, "PBE0-D3(BJ)": -83.4, "r²SCAN-D4": -96.7, "LC-ωPBE-D3(BJ)": -83.3, "CCSD(T)": -95.8, "ωB97M-V in C-PCM": -95.5}, "energy_without_thermal_terms_by_ωB97M-V_kJ_per_mol": -121.1, "centre": "Si2", "centre's_charge": 2.0, "centre's_neighbours": [{"atoms": "Si2–H5", "group": "H₂, which leaves", "length_ang": 3.667, "bond_order": 0, "charge": -0.0}, {"atoms": "Si2–O1", "group": "OH", "length_ang": 1.627, "bond_order": 0.77, "charge": -0.94, "hydrogen_bonds_accepted": 0}, {"atoms": "Si2–O3", "group": "OH", "length_ang": 1.628, "bond_order": 0.77, "charge": -0.94, "hydrogen_bonds_accepted": 0}, {"atoms": "Si2–O4", "group": "OH", "length_ang": 1.623, "bond_order": 0.78, "charge": -0.95, "hydrogen_bonds_accepted": 0}, {"atoms": "Si2–F6", "group": "F", "length_ang": 1.606, "bond_order": 0.62, "charge": -0.59, "hydrogen_bonds_accepted": 0}]}], "barrier": {"at_25_C_kJ_per_mol": {"ωB97M-V": 72.1, "PBE0-D3(BJ)": 65.7, "r²SCAN-D4": 50.8, "LC-ωPBE-D3(BJ)": 75.8, "CCSD(T)": 77.0, "ωB97M-V in C-PCM": 77.9}, "range_over_the_methods_kJ_per_mol": 27.1, "that_range_as_percent_of_ωB97M-V's_barrier": 38, "by_ωB97M-V_it_runs": "from the separate reactants to saddle 2", "its_parts_by_ωB97M-V_kJ_per_mol": {"energy_in_a_vacuum": 47.5, "the_continuum": -30.6, "zero_point_energy": 5.5, "thermal_enthalpy": -1.9, "minus_T_times_entropy": 51.5}, "the_same_rise_by_the_structures'_B3LYP-D4_kJ_per_mol": 81.3}, "rates": [{"celsius": 25, "barrier_by_ωB97M-V_kJ_per_mol": 72.1, "log10_of_the_rate_per_second_with_1_mol_per_L_of_etchant": {"ωB97M-V": 0.2, "PBE0-D3(BJ)": 1.3, "r²SCAN-D4": 3.9, "LC-ωPBE-D3(BJ)": -0.5, "CCSD(T)": -0.7, "ωB97M-V in C-PCM": -0.9}, "log10_of_the_dilute_rate_constant_from_the_separate_reactants_by_ωB97M-V_L_per_mol_s": 0.2}, {"celsius": 80, "barrier_by_ωB97M-V_kJ_per_mol": 81.9, "log10_of_the_rate_per_second_with_1_mol_per_L_of_etchant": {"ωB97M-V": 0.8, "PBE0-D3(BJ)": 1.7, "r²SCAN-D4": 3.9, "LC-ωPBE-D3(BJ)": 0.2, "CCSD(T)": 0.0, "ωB97M-V in C-PCM": -0.1}}], "another_path": {"mechanism": "associative: the centre takes a new group, and the bond breaks afterwards", "points": ["the reactants' complex", {"point": "saddle 3", "what": "Between the two ends of its descents, Si2–F6 forms, H13 moves from F6 to O9, H14 moves from O7 to O4 and H18 moves from O9 to O7.", "unstable_mode_per_cm": "434i", "that_mode_mostly_changes": ["O7–H18", "O9–H18"], "free_energy_at_25_C_kJ_per_mol": {"ωB97M-V": 58.3, "PBE0-D3(BJ)": 58.1, "r²SCAN-D4": 48.3, "LC-ωPBE-D3(BJ)": 59.8, "CCSD(T)": 65.9, "ωB97M-V in C-PCM": 70.3}, "energy_without_thermal_terms_by_ωB97M-V_kJ_per_mol": 7.5, "centre": "Si2", "centre's_charge": 1.68, "centre's_neighbours": [{"atoms": "Si2–H5", "group": "H, which leaves", "length_ang": 1.482, "bond_order": 0.8, "charge": -0.28}, {"atoms": "Si2–O1", "group": "OH", "length_ang": 1.681, "bond_order": 0.7, "charge": -0.93, "hydrogen_bonds_accepted": 0, "angle_from_the_leaving_atom": 119}, {"atoms": "Si2–O3", "group": "OH", "length_ang": 1.733, "bond_order": 0.6, "charge": -0.97, "hydrogen_bonds_accepted": 0, "angle_from_the_leaving_atom": 96}, {"atoms": "Si2–O4", "group": "OH", "length_ang": 1.685, "bond_order": 0.67, "charge": -0.88, "hydrogen_bonds_accepted": 1, "angle_from_the_leaving_atom": 119}, {"atoms": "Si2–F6", "group": "F", "length_ang": 1.871, "bond_order": 0.36, "charge": -0.63, "hydrogen_bonds_accepted": 1, "angle_from_the_leaving_atom": 85}], "other_changing_bonds": [{"atoms": "O4–H14", "length_ang": 1.583, "bond_order": 0.16}, {"atoms": "F6–H13", "length_ang": 1.504, "bond_order": 0.16}, {"atoms": "O7–H18", "length_ang": 1.259, "bond_order": 0.37}, {"atoms": "O9–H18", "length_ang": 1.165, "bond_order": 0.46}]}, {"point": "intermediate 2", "what": "an adduct", "molecules": "SiH₅O₃F + 3 H₂O", "free_energy_at_25_C_kJ_per_mol": {"ωB97M-V": 13.2, "PBE0-D3(BJ)": 17.0, "r²SCAN-D4": 12.5, "LC-ωPBE-D3(BJ)": 16.4, "CCSD(T)": 14.6, "ωB97M-V in C-PCM": 13.3}, "energy_without_thermal_terms_by_ωB97M-V_kJ_per_mol": -47.0, "centre": "Si2", "centre's_charge": 1.69, "centre's_neighbours": [{"atoms": "Si2–H5", "group": "H, which leaves", "length_ang": 1.473, "bond_order": 0.82, "charge": -0.25}, {"atoms": "Si2–O1", "group": "OH", "length_ang": 1.667, "bond_order": 0.72, "charge": -0.92, "hydrogen_bonds_accepted": 0, "angle_from_the_leaving_atom": 122}, {"atoms": "Si2–O3", "group": "OH", "length_ang": 1.681, "bond_order": 0.68, "charge": -0.89, "hydrogen_bonds_accepted": 1, "angle_from_the_leaving_atom": 118}, {"atoms": "Si2–O4", "group": "OH₂", "length_ang": 1.903, "bond_order": 0.39, "charge": -0.73, "hydrogen_bonds_accepted": 0, "angle_from_the_leaving_atom": 86}, {"atoms": "Si2–F6", "group": "F", "length_ang": 1.711, "bond_order": 0.5, "charge": -0.66, "hydrogen_bonds_accepted": 0, "angle_from_the_leaving_atom": 93}]}, {"point": "saddle 4", "what": "Between the two ends of its descents, Si2–H5 breaks, H13 moves from O8 to H5, H17 moves from O9 to O8 and H19 moves from O3 to O9.", "unstable_mode_per_cm": "824i", "that_mode_mostly_changes": ["O8–H13", "H5–H13"], "free_energy_at_25_C_kJ_per_mol": {"ωB97M-V": 76.5, "PBE0-D3(BJ)": 71.3, "r²SCAN-D4": 56.4, "LC-ωPBE-D3(BJ)": 78.9, "CCSD(T)": 82.7, "ωB97M-V in C-PCM": 82.9}, "energy_without_thermal_terms_by_ωB97M-V_kJ_per_mol": 26.8, "centre": "Si2", "centre's_charge": 1.84, "centre's_neighbours": [{"atoms": "Si2–H5", "group": "H, which leaves", "length_ang": 1.678, "bond_order": 0.38, "charge": -0.28}, {"atoms": "Si2–O1", "group": "OH", "length_ang": 1.669, "bond_order": 0.71, "charge": -0.93, "hydrogen_bonds_accepted": 0, "angle_from_the_leaving_atom": 86}, {"atoms": "Si2–O3", "group": "OH", "length_ang": 1.667, "bond_order": 0.7, "charge": -0.9, "hydrogen_bonds_accepted": 1, "angle_from_the_leaving_atom": 87}, {"atoms": "Si2–O4", "group": "OH", "length_ang": 1.669, "bond_order": 0.7, "charge": -0.92, "hydrogen_bonds_accepted": 0, "angle_from_the_leaving_atom": 85}, {"atoms": "Si2–F6", "group": "F", "length_ang": 1.685, "bond_order": 0.52, "charge": -0.64, "hydrogen_bonds_accepted": 0, "angle_from_the_leaving_atom": 177}], "other_changing_bonds": [{"atoms": "H5–H13", "length_ang": 0.989, "bond_order": 0.39}, {"atoms": "O8–H13", "length_ang": 1.237, "bond_order": 0.41}]}, "the products' complex"], "barrier_at_25_C_kJ_per_mol": {"ωB97M-V": 76.5, "PBE0-D3(BJ)": 71.3, "r²SCAN-D4": 56.4, "LC-ωPBE-D3(BJ)": 78.9, "CCSD(T)": 82.7, "ωB97M-V in C-PCM": 82.9}}, "net_reaction": {"about": "That bond's reaction with the neutral reagent, between separate molecules in the continuum with no explicit water, each at 1 mol/L but for water, which is pure. Against eight measured equilibria, ωB97M-V's net reactions are 28 kJ/mol (109%) too favourable for the four in which HF replaces a borate's OH, and 6 (47%) off on average for the rest. Against the NBS tables (Wagman et al., J. Phys. Chem. Ref. Data 11, Suppl. 2, 1982), ωB97M-V in SMD hydrates a lone HF 14 kJ/mol (43%) too weakly, and a water 4 kJ/mol (16%) too strongly, which by itself makes the side with HF too high.", "smiles": "F + O[SiH](O)O >> O[Si](O)(O)F + [H][H]", "free_energy_at_25_C_kJ_per_mol": {"ωB97M-V": -122.5, "PBE0-D3(BJ)": -114.7, "r²SCAN-D4": -131.7, "LC-ωPBE-D3(BJ)": -117.7, "CCSD(T)": -122.8, "ωB97M-V in C-PCM": -127.5}, "energy_without_thermal_terms_by_ωB97M-V_kJ_per_mol": -116.9}, "starts_in_the_search": 9217, "series": ["Si–H, with OH or SiH₃ on the centre, in which what changes is the number of SiH₃ groups on the centre", "Si–H, with OH or GeH₃ on the centre, in which what changes is the number of GeH₃ groups on the centre", "Si–H, with H or OH on the centre, in which what changes is the number of OH groups on the centre", "Si–H, with OH or F on the centre, in which what changes is the number of F groups on the centre", "Si(OH)₃–H with each etchant"], "structures_ang": {"the separate cluster": ["O 0.189 -1.413 -0.868", "Si 0.120 0.157 -0.403", "O 1.232 0.567 0.734", "O -1.411 0.406 0.147", "H -0.138 -2.109 -0.278", "H 0.459 0.957 -1.584", "H 1.162 0.207 1.633", "H -1.613 1.229 0.619"], "the reactants' complex": ["O -1.253 -0.883 1.788", "Si 0.250 -1.442 1.476", "O 1.387 -0.253 1.716", "O 0.475 -1.969 -0.048", "H 0.488 -2.570 2.389", "F -1.945 1.469 0.761", "O -0.604 1.598 -1.181", "O -0.834 -0.921 -2.202", "O 1.926 1.526 -0.337", "H -1.542 -0.008 1.427", "H 1.410 0.191 2.579", "H -0.005 -1.580 -0.820", "H -1.333 1.546 -0.133", "H 0.353 1.632 -0.889", "H -0.704 0.725 -1.637", "H -1.748 -1.237 -2.300", "H -0.406 -1.109 -3.053", "H 1.825 0.926 0.438", "H 2.262 2.360 0.026"], "saddle 1": ["O 0.701 2.368 -1.463", "Si -0.539 1.531 -0.625", "O -0.333 0.085 -1.485", "O -1.788 2.528 -1.132", "H 0.130 1.721 0.678", "F -1.843 0.595 0.397", "O -1.042 -1.255 1.920", "O 1.359 -1.435 1.701", "O 1.955 -1.230 -0.828", "H 0.584 2.432 -2.423", "H -0.999 -0.588 -1.280", "H -2.658 2.260 -0.801", "H -1.383 -0.517 1.313", "H 0.132 -1.366 1.797", "H -1.471 -2.078 1.632", "H 1.664 -2.297 2.030", "H 1.637 -1.374 0.725", "H 1.172 -0.723 -1.164", "H 2.722 -0.658 -0.990"], "intermediate 1": ["O -0.795 -1.002 -1.263", "Si 0.912 -1.043 -1.107", "O 1.629 0.391 -0.552", "O 0.788 -1.624 0.564", "H 1.657 -2.255 -1.532", "F 1.060 -0.428 -2.725", "O -1.860 0.698 0.377", "O -0.189 2.483 -0.428", "O -0.716 -0.385 2.361", "H -1.560 -0.014 -0.294", "H 1.841 0.354 0.393", "H 0.645 -2.579 0.630", "H -1.079 -0.761 -2.159", "H -1.469 0.346 1.274", "H -1.288 1.510 0.123", "H 0.113 3.134 0.225", "H 0.558 1.841 -0.527", "H -0.084 -0.880 1.755", "H -0.164 0.215 2.886"], "saddle 2": ["O 1.412 1.054 -1.062", "Si 1.654 0.399 0.465", "O 1.102 -1.127 0.768", "O 2.157 1.384 1.711", "H 0.101 1.048 0.814", "F 3.216 -0.114 0.151", "O -0.887 0.553 -2.505", "O -1.892 0.526 -0.059", "O -1.618 -1.893 1.076", "H -0.002 0.710 -2.093", "H 0.151 -1.286 0.935", "H 1.459 1.886 2.154", "H -0.770 0.843 0.425", "H -0.816 -0.308 -2.944", "H -1.670 0.464 -1.037", "H 2.190 0.992 -1.641", "H -1.971 -0.407 0.275", "H -1.811 -2.720 0.607", "H -2.006 -2.003 1.959"], "the products' complex": ["O 2.018 1.197 -0.844", "Si 0.588 1.761 -0.311", "O -0.678 1.178 -1.151", "O 0.403 1.622 1.295", "H -2.822 1.345 0.971", "F 0.637 3.337 -0.615", "O -0.699 -1.496 -0.619", "O 2.029 -1.535 -1.064", "O -0.722 -0.697 2.036", "H 2.113 0.217 -0.936", "H -0.837 0.204 -1.070", "H -1.239 -2.182 -1.040", "H 2.363 -1.875 -1.910", "H -0.820 -1.112 1.148", "H -0.030 0.791 1.642", "H 0.240 -1.707 -0.835", "H 2.553 -1.991 -0.386", "H -3.472 1.519 1.327", "H -1.628 -0.576 2.360"], "saddle 3": ["O 2.029 1.613 1.153", "Si 0.698 1.211 0.208", "O 1.505 1.555 -1.287", "O 0.430 -0.397 -0.220", "H -0.392 2.200 0.034", "F -0.171 0.798 1.813", "O -1.744 -1.767 0.148", "O 1.446 -1.415 -2.565", "O -2.352 -0.416 2.051", "H 1.863 1.525 2.103", "H 1.823 2.466 -1.355", "H 0.841 -0.682 -1.072", "H -1.516 0.162 2.028", "H -0.885 -1.265 -0.062", "H -2.330 -1.648 -0.618", "H 2.070 -0.798 -2.977", "H 1.973 -2.211 -2.391", "H -2.176 -1.100 1.125", "H -3.112 0.169 1.882"], "intermediate 2": ["O 0.223 0.678 2.304", "Si -0.808 1.037 1.045", "O -1.445 -0.231 0.142", "O 0.747 0.959 -0.050", "H -0.977 2.410 0.537", "F -2.191 1.156 2.047", "O 0.317 1.392 -2.633", "O 2.222 -1.217 0.018", "O -0.081 -2.509 -0.602", "H -0.218 0.605 3.163", "H -2.345 -0.479 0.404", "H 0.586 1.129 -1.023", "H 1.346 0.149 0.018", "H -0.418 0.842 -2.950", "H 0.040 2.303 -2.819", "H 1.469 -1.838 -0.160", "H 2.526 -1.431 0.914", "H -0.374 -3.230 -0.024", "H -0.620 -1.726 -0.331"], "saddle 4": ["O 0.507 2.029 -0.829", "Si 0.793 0.989 0.446", "O 0.347 -0.609 0.291", "O 1.184 1.592 1.952", "H -0.796 1.300 0.886", "F 2.415 0.734 0.066", "O 2.240 -2.470 -0.362", "O -2.650 0.999 -0.304", "O -1.925 -1.399 -0.958", "H 3.145 -2.175 -0.173", "H 1.075 -1.246 0.075", "H 0.432 1.869 2.494", "H -1.602 1.192 0.324", "H 2.137 -3.285 0.155", "H -2.626 1.580 -1.085", "H 1.278 2.183 -1.398", "H -2.518 0.048 -0.640", "H -2.367 -2.101 -0.456", "H -1.068 -1.230 -0.485"]}, "run_times": ["search by a learned potential (OrbMol-v2) plus a model of solvation, 2 runs (11 to 19 atoms): 238 to 1,180 s each on 16 vCPUs (AMD EPYC).", "convergence of saddles, with the descents to their ends, by B3LYP-D4 in C-PCM water, in PySCF, 4 runs (19 atoms): 270 to 589 s each on 8 vCPUs (AMD EPYC).", "relaxation of the lowest candidates by B3LYP-D4 in C-PCM water, in PySCF, 4 runs (19 atoms): 132 to 275 s each on 8 vCPUs (AMD EPYC, Intel Xeon).", "vibrations by B3LYP-D4 in C-PCM water, in PySCF, 8 runs (19 atoms): 204 to 313 s each on 16 vCPUs (AMD EPYC, Intel Xeon).", "search by a learned potential (OrbMol-v2) plus a model of solvation, 4 runs (2 to 8 atoms): 11 to 155 s each on 4 vCPUs (AMD EPYC).", "relaxation of the lowest candidates by B3LYP-D4 in C-PCM water, in PySCF, 5 runs (2 to 11 atoms): 12 to 117 s each on 4 vCPUs (AMD EPYC).", "vibrations by B3LYP-D4 in C-PCM water, in PySCF, 5 runs (2 to 11 atoms): 4 to 113 s each on 4 vCPUs (AMD EPYC).", "def2-TZVPD single points in PySCF, in four functionals in SMD water, and in ωB97M-V also in C-PCM and a vacuum, 13 runs (2 to 19 atoms): 5 to 353 s each on 4 vCPUs (AMD EPYC, Intel Xeon)."]}